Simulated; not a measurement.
{"formula": "MnF3", "space_group": "Pm-3m", "property": "band gap", "method": {"name": "HSE06, without phonons or spin–orbit coupling", "program": "dft", "known_error": "In our tests HSE06 and r²SCAN disagreed on which magnets are half-metals, as on Co₂MnSi and Co₂FeSi, and we have no test of one spin's gap against measurement."}, "notes": ["HSE06 exaggerates a metal's splitting of the spins, and can make a half-metal of one that really has no such gap, or no moments.", "The calculation keeps the crystal's symmetry, so it could miss a gap that needs orbitals or charges to order, or atoms to pair.", "The remaining notes are on the crystal's structure and ground state.", "r²SCAN+U can choose the wrong magnetic order, or give one to a crystal that really has none."], "caution": "The crystal's structure or ground state is in some doubt; see the notes after the results.", "values": {"band_gap_eV": 0.0, "gap_of_one_spin_eV": 7.36, "sizes_of_the_largest_moments_within_atomic_spheres_μB": {"Mn": 3.48}}, "measured": ["Measured on MnF3 (monoclinic, C2/c): ordered moment 4 μB (for Mn, neutron diffraction).", "Measured on MnF3 (monoclinic, C2/c): ordered moment 4 μB (for Mn, 4.2 K)."], "structure": {"cell": {"a": 3.837}, "sites": [["Mn", "1a", 0, 0, 0], ["F", "3d", 0.5, 0, 0]], "relaxed_in": "r²SCAN+U (U = 1.7 eV on Mn)", "starting_structure": "a calculated one from the Open Quantum Materials Database"}, "ground_state": {"method": "r²SCAN+U", "program": "dft", "energy_above_hull_meV_per_atom": 23, "band_gap_eV": 0.0, "magnetic_order": "ferromagnetic", "kind_of_order_is_decided_in_this_method": false}, "notes_on_the_results": {"notes": ["It is a half-metal in HSE06: the minority spin has a gap of 7.36 eV, with the Fermi level about 4.0 eV above the gap's lower edge.", "In r²SCAN+U it is a half-metal too.", "The remaining notes are on the crystal's structure and ground state.", "The crystal's relaxation began in space group P321 with 12 atoms in the primitive cell, and ended within 0.03 Å of the higher symmetry of space group Pm-3m.", "The crystal lies 23 meV per atom above another structure of this formula, a measured one (COD 2310706) in space group C2/c.", "The Mn ions lie on a symmetry axis and, by a rough count from the net moment, may have their d level partly filled, and no run started from a Jahn–Teller distortion that alternates from ion to ion. So r²SCAN+U could have missed a gap that needs such a distortion, or an order of the orbitals or charges.", "The crystal comes out as a metal with its U, which suits insulators: a U favours moments, and an order of charges or orbitals that would open a gap can be missed."]}, "run_times": {"this_property": ["HSE06 single point with band energies, 2 runs (4 atoms, 256 k-points, bands at 3 k-points, spin-polarised): 59 to 74 s each on 16 vCPUs (Intel Xeon).", "PBEsol+U single point, 6 runs (4 atoms, 54 k-points, spin-polarised): 6 to 8 s each on 4 vCPUs (Intel Xeon), summing to 42 s.", "PBEsol+U search for the lowest filling of the orbitals (4 atoms, 54 k-points, spin-polarised, light settings): 3 s on 4 vCPUs (Intel Xeon).", "Together these used 38 vCPU-minutes."]}}